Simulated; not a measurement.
{"formula": "Y2Sc2O", "space_group": "P4/mmm", "property": "plasma frequency and Fermi velocity", "method": {"name": "r²SCAN", "program": "The DFT code and BoltzTraP2 26.3.1", "known_error": "In our tests on 28 metals, its plasma frequencies missed the measured ones by 13% in the median and were mostly too high, most of all in the magnets Fe and FeSn, at 1.7 and 2.6 times the measured."}, "notes": ["BoltzTraP2 interpolated the bands from 180 irreducible k-points. The sums over the Fermi surface are at 300 K, without spin–orbit coupling. The plasma frequency is Drude's, unscreened. All electrons are taken to have one mean free path λ, which isn't calculated. Correlations that make electrons heavier are left out."], "structure": {"cell": {"a": 5.084, "c": 4.229}, "sites": [["Y", "2e", 0, 0.5, 0.5], ["Sc", "1a", 0, 0, 0], ["Sc", "1c", 0.5, 0.5, 0], ["O", "1b", 0, 0, 0.5]], "relaxed_in": "r²SCAN", "starting_structure": "a calculated one from the Alexandria database"}, "values": {"plasma_frequency_eV": 3.34, "rms_fermi_velocity_1e5_m_per_s": 3.01, "resistivity_times_mean_free_path_1e-16_ohm_m2": 13.7, "lowest_plasma_frequency_eV": 3.17, "highest_plasma_frequency_eV": 3.66, "resistivity_times_mean_free_path_along_best_axis_1e-16_ohm_m2": 11.6, "resistivity_times_mean_free_path_along_worst_axis_1e-16_ohm_m2": 15.2}, "ground_state": {"method": "r²SCAN", "program": "dft", "energy_above_hull_meV_per_atom": 82, "magnetic_order": "none"}, "notes_on_the_results": {"notes": ["The plasma frequency is 3.17 eV in the ab plane and 3.66 along c, with a root mean square of 3.34.", "The resistivity times λ is 15.2 × 10⁻¹⁶ Ω m² in the ab plane and 11.6 along c, with a harmonic mean of 13.7."]}, "run_times": {"this_property": ["r²SCAN single point with band energies, 3 runs (5 atoms, 384 k-points): from 9 s (bands at 80 k-points) to 16 s (bands at 320 k-points) on 4 vCPUs (AMD EPYC), summing to 37 s.", "BoltzTraP2, band interpolation and Boltzmann transport, 2 runs (5 atoms, 6 bands): 4 s (80 irreducible k-points) and 4 s (180 irreducible k-points) on 4 vCPUs (AMD EPYC).", "Together these used 3.0 vCPU-minutes."]}}